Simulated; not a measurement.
{"formula": "MnNiRhSn", "space_group": "I-4m2", "property": "magnetic moments under pressure", "method": {"name": "r²SCAN, from cells of slightly less and more volume with the shape and atoms relaxed, at 0 K", "program": "dft", "known_error": "In our tests of r²SCAN on three strongly magnetic metals, the net moment's fall with pressure was within 12% of the measured one in two of them, but three times too small in YFe₂, and in 29 crystals whose d ln m/d ln V was 1 or more, another meta-GGA found no magnetic order in half, and typically differed by a factor of two in the rest."}, "notes": ["The values leave out spin–orbit coupling.", "The remaining notes are on the crystal's structure and ground state.", "r²SCAN can give a metal moments that are too large, or that the real one lacks, and can choose the wrong order."], "structure": {"cell": {"a": 4.149, "c": 6.783}, "sites": [["Mn", "2a", 0, 0, 0], ["Ni", "2c", 0, 0.5, 0.25], ["Rh", "2d", 0, 0.5, 0.75], ["Sn", "2b", 0, 0, 0.5]], "relaxed_in": "r²SCAN", "starting_structure": "a calculated one from the Alexandria database"}, "values": {"log_moment_slope_with_log_volume": 0.52, "hydrostatic_bulk_modulus_GPa": 162}, "ground_state": {"method": "r²SCAN", "program": "dft", "energy_above_hull_meV_per_atom": 37, "magnetic_order": "ferromagnetic"}, "notes_on_the_results": {"notes": ["With 2% less and more volume (steps of 0.02 in ln V), and the shape and atoms relaxed, in the same magnetic order, the pressure changes by +3.39 and −3.08 GPa, which is a bulk modulus of 162 GPa. Each 1% of volume changes a by 0.45% and c by 0.10%.", "The integral of the spin density's size, which is 1.31 μB per atom, changes by −1.06% when squeezed and by +1.02% when stretched, so d ln m/d ln V is 0.52. The net moment changes by −0.054 and +0.053 μB per formula unit."]}, "run_times": {"this_property": ["r²SCAN relaxation in a fixed cell, 5 runs (4 atoms, 3,888 k-points, spin-polarised, 1 step): 9 to 15 s each on 16 vCPUs (AMD EPYC), summing to 54 s."]}}